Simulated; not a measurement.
{"formula": "Ba2ZnP2", "space_group": "Cmc2_1", "property": "band gap under pressure", "method": {"name": "r²SCAN+rVV10, from cells of slightly less and more volume with the shape and atoms relaxed, at 0 K", "program": "dft", "known_error": "In our tests of r²SCAN on nine mostly stiff crystals without moments, the gap's dE/d ln V was on average 1.0 eV from the measured one and its dE/dP 7 meV per GPa, though a soft crystal's error per GPa can be many times that."}, "caution": "Some of these results are doubtful; see the notes after them.", "values": {"gap_slope_with_pressure_meV_per_GPa": -2.9, "gap_slope_with_log_volume_eV": 0.11, "least_direct_gap_slope_with_log_volume_eV": -1.13, "hydrostatic_bulk_modulus_GPa": 39.1}, "structure": {"cell": {"a": 4.266, "b": 17.926, "c": 7.732}, "sites": [["Ba", "4a", 0, 0.0306, 0], ["Ba", "4a", 0, 0.2094, 0.3133], ["Zn", "4a", 0, 0.3827, 0.0971], ["P", "4a", 0, 0.1599, 0.7154], ["P", "4a", 0, 0.4253, 0.8046]], "relaxed_in": "r²SCAN+rVV10", "starting_structure": "a calculated one from the Open Quantum Materials Database"}, "ground_state": {"method": "r²SCAN+rVV10", "program": "dft", "energy_above_hull_meV_per_atom": 31, "band_gap_eV": 0.27, "magnetic_order": "none"}, "notes_on_the_results": {"notes": ["With 1% less and more volume (steps of 0.01 in ln V), and the shape and atoms relaxed, the pressure changes by +0.39 and −0.39 GPa, which is a bulk modulus of 39.1 GPa. Each 1% of volume changes a by 0.21%, b by 0.34% and c by 0.45%.", "The r²SCAN+rVV10 gap changes by 0 meV when squeezed and by +2 meV when stretched, so dE/d ln V is 0.11 eV and dE/dP is −2.9 meV per GPa. The two sides differ, so that slope is rough.", "The least direct gap changes by +11 meV when squeezed and by −11 meV when stretched, so its dE/d ln V is −1.13 eV and its dE/dP is 28.9 meV per GPa.", "A slope of under 1 eV in the volume is within the method's error, so even its sign is unsure.", "The remaining notes are on the crystal's structure and ground state.", "The crystal lies 31 meV per atom above another structure of this formula, one built by analogy with a form of Ba₂ZnAs₂, in space group Ibam.", "In r²SCAN+rVV10, a gap as narrow as this crystal's is often half the real one, or less."]}, "run_times": {"this_property": ["r²SCAN+rVV10 relaxation in a fixed cell, 8 runs (10 atoms, 160 k-points): from 8 s (1 step) to 20 s (4 steps) on 16 vCPUs (AMD EPYC), summing to 1.7 min.", "r²SCAN+rVV10 single point with band energies, 3 runs (10 atoms, 80 k-points): from 11 s (bands at 104 k-points) to 16 s (bands at 97 k-points) on 16 vCPUs (AMD EPYC), summing to 40 s.", "Together these used 38 vCPU-minutes."]}}